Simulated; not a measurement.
{"formula": "KAg2AsSe3S", "space_group": "Cm", "property": "orbital make-up of the electronic states", "method": {"name": "r²SCAN+rVV10, with Löwdin's projections of the states", "program": "our DFT code", "known_error": "In our tests on 61 crystals, our DFT code and VASP agreed within 0.05 eV on a centre and 1 point on a share nine times in ten, but another choice of orbitals often changes a share by 10 to 60% of itself, and typically moves a centre by 0.1 eV, or by 0.3 for an early metal's d and 0.7 for a metal's p."}, "notes": ["Our DFT code projects the states on free atoms' orbitals, made orthogonal by Löwdin's method, and our own script averages over energy, so counts and shares are approximate.", "A shell's centre is the mean energy of the middle 80% of its filled states, over all its element's atoms, and its marks are the means around their 10% and 90% points. Its count includes its share of the bonds, so a formally empty shell has one too.", "Energies are from the valence-band top, and states are counted down to −12 eV, or −17 for K 3p, As 4s, As 4p, Se 4p and S 3p. A shell may have gaps between its marks, so its centre is a mean and needn't be a level. Weight in a distant band can pull a mark far out, and the centre too.", "The shares of the highest filled and the lowest empty state are means over any states that are degenerate with them. Those within 0.3 eV can differ, since a flatter band nearby can outweigh that state.", "The rest of the states lies in shells that aren't named, such as most elements' outer s, or in no orbital, as between the atoms. At the lowest empty state it is so large that the named shells are a poor description. Most metals' empty p shells aren't projected on, so their neighbours' counts and shares take in part of that weight.", "These states are calculated without spin–orbit coupling, which would split Se 4p.", "The remaining notes are on the crystal's structure and ground state.", "r²SCAN+rVV10 puts Cu's and Ag's filled d levels too high, so such a compound's gap is typically 0.6 to 1.1 eV too narrow, and can close."], "caution": "The crystal's structure or ground state is in some doubt; see the notes after the results.", "values": {"filled_shells": {"K 3p": {"electrons_per_atom": 6.0, "centre_eV": -13.75, "lower_mark_eV": -13.9, "upper_mark_eV": -13.3}, "Ag 4d": {"electrons_per_atom": 9.8, "centre_eV": -3.73, "lower_mark_eV": -4.8, "upper_mark_eV": -2.1}, "As 4s": {"electrons_per_atom": 1.5, "centre_eV": -13.13, "lower_mark_eV": -15.8, "upper_mark_eV": -8.9}, "As 4p": {"electrons_per_atom": 2.8, "centre_eV": null, "lower_mark_eV": null, "upper_mark_eV": -3.2}, "Se 4p": {"electrons_per_atom": 4.6, "centre_eV": -2.9, "lower_mark_eV": -5.9, "upper_mark_eV": -0.9}, "S 3p": {"electrons_per_atom": 4.7, "centre_eV": -3.41, "lower_mark_eV": -6.2, "upper_mark_eV": -1.0}}, "shares_within_0.3_eV_of_the_valence_band_top_percent": {"Se 4p": 59, "Ag 4d": 22, "S 3p": 14, "As 4p": 1, "the rest": 3}, "shares_within_0.3_eV_of_the_conduction_band_bottom_percent": {"Se 4p": 38, "As 4s": 15, "S 3p": 10, "Ag 4d": 3, "As 4p": 1, "the rest": 33}, "shares_of_the_highest_filled_state_percent": {"Se 4p": 54, "Ag 4d": 23, "S 3p": 19, "As 4p": 1, "the rest": 3}, "shares_of_the_lowest_empty_state_percent": {"Se 4p": 21, "As 4s": 11, "S 3p": 6, "the rest": 62}}, "structure": {"cell": {"a": 8.626, "b": 9.684, "c": 6.566, "beta": 132.13}, "sites": [["K", "2a", 0, 0, 0], ["Ag", "4b", -0.009, 0.2602, 0.422], ["As", "2a", 0.5011, 0, -0.0263], ["Se", "2a", 0.1377, 0, 0.6117], ["Se", "4b", 0.1293, 0.3004, -0.0693], ["S", "2a", 0.5816, 0, 0.3682]], "relaxed_in": "r²SCAN+rVV10", "starting_structure": "a calculated one from the Open Quantum Materials Database"}, "ground_state": {"method": "r²SCAN+rVV10", "program": "our DFT code", "energy_above_hull_meV_per_atom": 20, "magnetic_order": "none"}, "notes_on_the_results": {"notes": ["Part of As 4p lies far down, among the s bands, which pull its lower mark down to −13.5 eV, and can pull its centre too, which comes out at −6.75 eV, so neither is given as a value.", "The highest energy at which K 3p holds most of the states is −13.70 eV, and the next band begins 0.10 eV above that.", "The remaining notes are on the crystal's structure and ground state.", "The crystal's relaxation moved far from the starting structure."]}, "run_times": {"this_property": ["Our DFT code, r²SCAN+rVV10 single point with density of states (8 atoms, 6×6×6 k-mesh, 1,200-point k-mesh for the density of states): 88 s on 16 vCPUs (Intel Xeon)."]}}